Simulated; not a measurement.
{"reaction": "SnHEt3 → SnHEt2 + Et", "what": "Loss of Et from triethylhydridotin as a radical, in the gas", "ligands": {"Et": "ethyl"}, "about": "Each species is calculated as one uncharged molecule in vacuum, in its lowest form found, whatever its form in a real solid, liquid or vapour. Molecules are chosen to fill series, and some have never been made.", "series": ["Loss of Et from MHEt3 as a radical, in the gas", "Loss of X from SnHX3 as a radical, in the gas", "Loss of Et from SnEtₙH₄₋ₙ as a radical, in the gas"], "method": {"program": "The DFT code, in Gaussian basis sets, with all electrons and scalar relativity (X2C).", "structures": "Shapes, conformers and spins were searched with the learned potential OrbMol-v2. The lowest few of each spin were then relaxed in PBE0-D3(BJ), which also gave the harmonic vibrations. That used x2c-TZVPPall on C and H, and the energies' basis on other atoms.", "energies": "Single points on those structures, each with a search for lower electronic states, in x2c-TZVPPall (quadruple zeta from K on) with added diffuse functions, and with no counterpoise correction. Open shells are unrestricted, and so is a singlet where that lowers it. Each species has the spin that is lowest in ωB97M-V, which is the main method. ωB97M(2) is a double hybrid.", "CCSD(T)": "On restricted Hartree–Fock orbitals, in x2c-TZVPPall, plus MP2's change on going to x2c-QZVPPall with added diffuse functions. Hf to Hg instead have cc-pwCVTZ-PP and cc-pwCVQZ-PP, with core potentials. The valence is correlated, with any shells just under it, and the rest is frozen. It isn't extrapolated to a complete basis.", "thermal_terms": "An ideal gas at 1 bar, of rigid rotors with PBE0-D3(BJ)'s unscaled harmonic vibrations. The entropy of modes under about 100 cm⁻¹ is damped by Grimme's formula. Only one conformer counts, so entropies and free energies of floppy molecules are rough. All the methods share these terms, and the spin–orbit shift.", "charges_and_bond_orders": "Intrinsic charges and spin populations come from the DFT code's own form of intrinsic atomic orbitals, and bond orders are Wiberg–Mayer indices in similar orbitals.", "spin_orbit_coupling": "Its shift is that of self-consistent two-component PBE0, in a triple-zeta basis with spin–orbit core potentials on heavy atoms. A light degenerate radical has its first-order lowering instead, and a free F, Cl or Br atom has its hydride's shift plus that lowering (an atom's from the DFT code's built-in PBE atom)."}, "check_against_measurements": "On 36 measured main-group bond enthalpies (nearly all to H, halogens or alkyls, and none of them to Ga or In), ωB97M-V is off by a mean of 10 kJ/mol (3.1%), and passes the marks that were set beforehand. Its changes between like molecules are 18% off, and 40 of the 40 clear ones have the right sign. The other methods' mean errors are PBE0-D3(BJ) 4.7% on 39, r²SCAN-D4 5.4% on 39, ωB97M(2) 3.3%, CCSD(T) 3.3% on 38. Cases that the two ωB97M functionals were probably fitted to don't count for those.", "check_of_the_search": "Of 139 random reactions that were searched again, with 2.5 times the effort and other random starts, 0 of 263 species and 2 of 32 saddles came out over 4 kJ/mol lower. The largest fall in a barrier was 41 kJ/mol (13%). The reaction enthalpies moved by a mean of 0.1 kJ/mol (0.04%). That leaves out 1 whose repeat hadn't ended.", "products_less_reactants": {"enthalpy_at_298_K_kJ_per_mol": {"ωB97M-V": 269.4, "PBE0-D3(BJ)": 258.2, "r²SCAN-D4": 238.8, "ωB97M(2)": 275.9, "CCSD(T)": 273.4}, "agreement": "The 5 values agree on its sign. They span 37 kJ/mol, or 14% of ωB97M-V's.", "its_parts_kJ_per_mol": {"ωB97M-V electronic energy": 283.8, "spin–orbit shift": -0.3, "PBE0-D3(BJ) zero-point energy": -17.3, "heating to 298 K": 3.1}, "PBE0-D3(BJ)_entropy_at_298_K_J_per_mol_K": 190, "ωB97M-V_Gibbs_energy_at_1_bar_kJ_per_mol": {"298 K": 213, "500 K": 172, "700 K": 132}, "D3(BJ)_dispersion's_part_of_PBE0's_value_kJ_per_mol": 10.7}, "the_broken_bond_in_PBE0-D3(BJ)": {"ligand": "Et", "distances_Å": {"Sn–C": 2.159}, "bond_order": 0.87, "relaxed_force_constant_N_per_m": 203, "ligand's_intrinsic_charge_e": -0.27, "ligand's_Bader_charge_e": -0.38, "electronic_energy_to_part_the_unrelaxed_fragments_kJ_per_mol": 308, "their_relaxation_afterwards_kJ_per_mol": {"the rest": -3, "the ligand": -33}}, "ceilings_on_the_rate": {"method": "A rough ceiling, as no path was searched: the equilibrium constant, times the rate at which the two products would rejoin if every collision of hard spheres 5 Å across did so, and at most kT/h. A barrier to rejoining, a change of spin or the need to line up makes the real rate lower, perhaps by powers of ten. It's the forward rate alone, in the high-pressure limit, so a small molecule at a reactor's pressure can be far slower, and a surface far faster. The rates aren't checked against measurements, and an error of 10 kJ/mol changes one 8-fold at 300 °C. The methods share their entropies, whose error can be tenfold too, and isn't in the spread.", "200 °C": {"log10_of_the_rate_per_s": {"ωB97M-V": -9.7, "PBE0-D3(BJ)": -8.5, "r²SCAN-D4": -6.4, "ωB97M(2)": -10.5, "CCSD(T)": -10.2}, "spread_across_methods_in_powers_of_ten": 4.1, "in_ωB97M-V": {"set_by": "the products' parting", "ΔH_kJ_per_mol": 269, "log10_of_the_prefactor_of_exp(−ΔH/RT)_per_s": 19.9}}, "300 °C": {"log10_of_the_rate_per_s": {"ωB97M-V": -4.5, "PBE0-D3(BJ)": -3.5, "r²SCAN-D4": -1.7, "ωB97M(2)": -5.1, "CCSD(T)": -4.9}, "spread_across_methods_in_powers_of_ten": 3.4, "in_ωB97M-V": {"set_by": "the products' parting", "ΔH_kJ_per_mol": 268, "log10_of_the_prefactor_of_exp(−ΔH/RT)_per_s": 19.9}}, "400 °C": {"log10_of_the_rate_per_s": {"ωB97M-V": -0.9, "PBE0-D3(BJ)": 0.0, "r²SCAN-D4": 1.5, "ωB97M(2)": -1.4, "CCSD(T)": -1.2}, "spread_across_methods_in_powers_of_ten": 2.9, "in_ωB97M-V": {"set_by": "the products' parting", "ΔH_kJ_per_mol": 267, "log10_of_the_prefactor_of_exp(−ΔH/RT)_per_s": 19.9}}}, "species": [{"species": "SnHEt3", "name": "triethylhydridotin", "formula": "C6H16Sn", "spin": "singlet", "starts_relaxed": {"by the learned potential": 32, "by DFT, until clearly higher": 3}, "in_PBE0-D3(BJ)": {"bonds_to_the_centre": [{"ligand": "H", "count": 1, "distances_Å": {"Sn–H": 1.725}, "bond_order": 0.92, "relaxed_force_constant_N_per_m": 204, "ligand's_intrinsic_charge_e": -0.17}, {"ligand": "Et", "count": 3, "distances_Å": {"Sn–C": 2.159}, "bond_order": 0.87, "relaxed_force_constant_N_per_m": 203, "ligand's_intrinsic_charge_e": -0.27}], "angles_degrees": {"C–Sn–C": [108, 110], "C–Sn–H": [109, 110]}, "centre's_charge_e": {"intrinsic": 0.96, "Bader": 1.5}, "dipole_moment_D": 0.68, "highest_filled_level_eV": -7.16, "orbital_gap_eV": 6.95, "zero_point_energy_kJ_per_mol": 528.8, "entropy_at_298_K_J_per_mol_K": 463, "strongest_harmonic_infrared_bands_[cm⁻¹,km/mol]": [[560, 96], [1872, 218], [3032, 137], [3095, 103], [3117, 99]], "atoms_Å": "Sn 0.000 0.000 0.000; H -0.847 0.936 1.175; C -2.431 -1.534 -1.134; C -1.120 -1.801 -0.408; H -2.268 -1.032 -2.090; H -3.095 -0.896 -0.546; H -2.974 -2.460 -1.345; H -1.296 -2.313 0.541; H -0.474 -2.454 -0.999; C 0.792 0.265 -2.965; C 0.175 1.099 -1.850; H 1.803 -0.063 -2.711; H 0.205 -0.633 -3.169; H 0.860 0.825 -3.902; H 0.769 1.995 -1.657; H -0.824 1.442 -2.127; C 1.907 -1.444 1.965; C 1.954 -0.512 0.762; H 2.910 -1.689 2.327; H 1.362 -0.996 2.800; H 1.411 -2.387 1.726; H 2.513 -0.969 -0.059; H 2.468 0.419 1.009"}}, {"species": "SnHEt2", "name": "diethylhydridotin", "formula": "C4H11Sn", "spin": "doublet", "⟨S²⟩_in_ωB97M-V": 0.752, "starts_relaxed": {"by the learned potential": 32, "by DFT, until clearly higher": 3}, "in_PBE0-D3(BJ)": {"bonds_to_the_centre": [{"ligand": "H", "count": 1, "distances_Å": {"Sn–H": 1.737}, "bond_order": 0.93, "relaxed_force_constant_N_per_m": 190, "ligand's_intrinsic_charge_e": -0.15}, {"ligand": "Et", "count": 2, "distances_Å": {"Sn–C": 2.176}, "bond_order": 0.9, "relaxed_force_constant_N_per_m": 184, "ligand's_intrinsic_charge_e": -0.24}], "angles_degrees": {"C–Sn–C": [107], "C–Sn–H": [108]}, "centre's_charge_e": {"intrinsic": 0.63, "Bader": 1.05}, "centre's_intrinsic_spin_population": 0.84, "dipole_moment_D": 0.93, "highest_filled_level_eV": -5.44, "orbital_gap_eV": 2.9, "zero_point_energy_kJ_per_mol": 355.7, "entropy_at_298_K_J_per_mol_K": 397, "strongest_harmonic_infrared_bands_[cm⁻¹,km/mol]": [[538, 70], [687, 33], [1809, 262], [3030, 82], [3093, 48]], "atoms_Å": "Sn 0.000 0.000 0.000; H -1.623 -0.336 0.519; C 1.560 2.589 -0.715; C 0.134 2.114 -0.499; H 1.601 3.665 -0.909; H 2.026 2.088 -1.566; H 2.189 2.395 0.157; H -0.487 2.296 -1.377; H -0.337 2.640 0.337; C 1.040 0.664 2.815; C 1.319 -0.333 1.699; H 0.014 0.585 3.183; H 1.704 0.501 3.670; H 1.188 1.695 2.486; H 1.174 -1.361 2.035; H 2.347 -0.253 1.342"}}, {"species": "Et", "name": "ethyl radical", "formula": "C2H5", "smiles": "[CH2]C", "spin": "doublet", "⟨S²⟩_in_ωB97M-V": 0.753}], "run_times": ["search over shapes, conformers and spins, with the learned potential OrbMol-v2, 3 runs (7 to 23 atoms): 14 to 226 s each on 4 vCPUs (AMD EPYC, Intel Xeon).", "PBE0-D3(BJ) relaxations and vibrations, in the DFT code, 2 runs (16 to 23 atoms): 221 to 268 s each on 8 vCPUs (AMD EPYC).", "single points in four functionals, with PBE0's charges and bond orders, in the DFT code, 2 runs (16 to 23 atoms): 69 to 155 s each on 8 vCPUs (AMD EPYC).", "PBE0-D3(BJ) relaxations and vibrations, in the DFT code (7 atoms): 20 s on 4 vCPUs (AMD EPYC).", "single points in four functionals, with PBE0's charges and bond orders, in the DFT code (7 atoms): 19 s on 4 vCPUs (AMD EPYC).", "PBE0 single points without and with spin–orbit coupling, in the DFT code (23 atoms): 13 s on 8 vCPUs (AMD EPYC).", "CCSD(T) in a triple-zeta basis, and MP2 in a quadruple-zeta one, in the DFT code (23 atoms): 309 s on 32 vCPUs (AMD EPYC).", "PBE0 single points without and with spin–orbit coupling, in the DFT code, 2 runs (7 to 16 atoms): 6 to 45 s each on 4 vCPUs (AMD EPYC).", "CCSD(T) in a triple-zeta basis, and MP2 in a quadruple-zeta one, in the DFT code (16 atoms): 422 s on 16 vCPUs (AMD EPYC).", "CCSD(T) in a triple-zeta basis, and MP2 in a quadruple-zeta one, in the DFT code (7 atoms): 9 s on 4 vCPUs (AMD EPYC).", "PBE0-D3(BJ) single points of the two unrelaxed fragments, in the DFT code (16 atoms): 6 s on 8 vCPUs (AMD EPYC)."]}